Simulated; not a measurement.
{"formula": "CeIr5", "space_group": "P6/mmm", "property": "electric field gradients and quadrupole couplings", "method": {"name": "r²SCAN", "program": "dft", "known_error": "These runs use the DFT code's usual PAW data, as the ground state did."}, "notes": ["The gradients are for atoms at rest. Vzz is the tensor's principal value of largest size. A coupling is the size of eQVzz/h, for the isotope's tabulated quadrupole moment Q (Stone, IAEA, INDC(NDS)-0833, 2021). A site's number counts its element's sites in the structure's order.", "Spin–orbit coupling is left out, which can move the gradients at and beside Ce and Ir. In our tests it moved some heavy elements' by next to nothing, and Bi's in Bi₂Se₃ by over half.", "The gradients are those of the magnetic state, whose order, uneven filling of the orbitals or slight distortion can give a site a gradient or an asymmetry that the structure's symmetry forbids. Where it makes a site's atoms differ, the largest is given. An NQR line leaves out the hyperfine field of that order, which would split it.", "The remaining notes are on the crystal's structure and ground state.", "r²SCAN leaves the 4f electron of trivalent Ce at the Fermi level, which can make an insulator a metal. A partly filled 4f shell has several states in r²SCAN, and a calculation can end in one that is up to 0.1 eV per atom above the lowest."], "caution": "Some of these results are doubtful; see the notes after them.", "values": {"sites": {"Ce": {"Vzz_1e21_V_per_m2": null}, "Ir1": {"Vzz_1e21_V_per_m2": -19.3, "asymmetry": 0.0, "Vzz_axis": "along c", "isotope": "191Ir", "quadrupole_coupling_size_MHz": 382, "highest_NQR_line_MHz": 191}, "Ir2": {"Vzz_1e21_V_per_m2": -14.9, "asymmetry": 0.95, "Vzz_axis": "at right angles to c", "isotope": "191Ir", "quadrupole_coupling_size_MHz": 294, "highest_NQR_line_MHz": 168}}}, "structure": {"cell": {"a": 5.264, "c": 4.335}, "sites": [["Ce", "1a", 0, 0, 0], ["Ir", "2c", "1/3", "2/3", 0], ["Ir", "3g", 0.5, 0, 0.5]], "relaxed_in": "r²SCAN", "starting_structure": "a measured one from the Crystallography Open Database"}, "ground_state": {"method": "r²SCAN", "program": "dft", "energy_above_hull_meV_per_atom": 59, "magnetic_order": "ferromagnetic", "kind_of_order_is_decided_in_this_method": false}, "notes_on_the_results": {"notes": ["In 10²¹ V/m², Vzz comes out as +17.1 (asymmetry 0.00) at Ce. That isn't given as a value, since the f shell may be partly filled, and this calculation can't be relied on for which of its orbitals are filled.", "By Löwdin's projections in the DFT code, Ir1's d orbitals hold 7.91 electrons, and dxy + dx²−y² − (dxz + dyz)/2 − dz² is +0.26, with z along the axis of Vzz; Ir2's d orbitals hold 7.87 electrons, and dxy + dx²−y² − (dxz + dyz)/2 − dz² is +0.21, with z along the axis of Vzz. These counts move charge from anions to cations, so they compare only between sites with like neighbours, and to about 0.03 electron. A positive imbalance makes Vzz more positive, but uneven p orbitals, which aren't counted, often outweigh it.", "The gradient at Ir1 and Ir2 is less sure than the known error says.", "Where the asymmetry is near 1, Vzz's sign and axis say little.", "The remaining notes are on the crystal's structure and ground state.", "The magnetic order is undecided, since the lowest states are too close to rank with confidence. DFT often gives a metal weak moments that the real one lacks, so this one's may not be real."]}, "run_times": {"this_property": ["r²SCAN single point with electric field gradients (6 atoms, 4,864 k-points, spin-polarised): 3.3 min on 4 vCPUs (Intel Xeon).", "r²SCAN single point with electric field gradients on a coarser k-mesh as a check (6 atoms, 2,160 k-points, spin-polarised): 2.5 min on 4 vCPUs (Intel Xeon).", "r²SCAN single point (6 atoms, 1,200 k-points, spin-polarised): 94 s on 4 vCPUs (AMD EPYC).", "Together these used 30 vCPU-minutes."]}}